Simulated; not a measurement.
{"formula": "BaSc(BO3)2", "space_group": "R-3", "property": "magnetic moments under pressure", "method": {"name": "r²SCAN, from cells of slightly less and more volume with the shape and atoms relaxed, at 0 K", "program": "dft", "known_error": "In our tests of r²SCAN on three strongly magnetic metals, the net moment's fall with pressure was within 12% of the measured one in two of them, but three times too small in YFe₂, and in 29 crystals whose d ln m/d ln V was 1 or more, another meta-GGA found no magnetic order in half, and typically differed by a factor of two in the rest."}, "notes": ["The remaining notes are on the crystal's structure and ground state.", "r²SCAN can give a metal moments that are too large, or that the real one lacks, and can choose the wrong order."], "caution": "The crystal's structure or ground state is in some doubt; see the notes after the results.", "values": {"log_moment_slope_with_log_volume": 0.13, "hydrostatic_bulk_modulus_GPa": 75.7}, "structure": {"cell": {"a": 5.179, "c": 16.918}, "sites": [["Ba", "3a", 0, 0, 0], ["Sc", "3b", 0, 0, 0.5], ["B", "6c", 0, 0, 0.2395], ["O", "18f", 0.0334, 0.4767, 0.9081]], "relaxed_in": "r²SCAN", "starting_structure": "a calculated one from the Alexandria database"}, "ground_state": {"method": "r²SCAN", "program": "dft", "energy_above_hull_meV_per_atom": 78, "magnetic_order": "ferromagnetic", "kind_of_order_is_decided_in_this_method": false}, "notes_on_the_results": {"notes": ["With 2% less and more volume (steps of 0.02 in ln V), and the shape and atoms relaxed, in the same magnetic order, the pressure changes by +1.58 and −1.45 GPa, which is a bulk modulus of 75.7 GPa. Each 1% of volume changes a by 0.13% and c by 0.73%.", "The integral of the spin density's size, which is 0.12 μB per atom, changes by −0.25% when squeezed and by +0.28% when stretched, so d ln m/d ln V is 0.13. The net moment doesn't change.", "The remaining notes are on the crystal's structure and ground state.", "The magnetic order is undecided, since a rougher run with opposed spins, which are slight within the atomic spheres, ended near or below parallel spins and wasn't followed up.", "The crystal's carriers and moments are those of holes in its anions' p bands. A functional without exact exchange spreads such holes too far, and so can a hybrid on the same symmetric structure. A real crystal would probably trap them, on single anions or in bonds between two, and not be a magnetic metal."]}, "run_times": {"this_property": ["r²SCAN relaxation in a fixed cell, 5 runs (10 atoms, 700 k-points, spin-polarised): from 7 s (1 step) to 38 s (5 steps) on 16 vCPUs, summing to 1.8 min."]}}